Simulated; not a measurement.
{"formula": "Cu3NbTeSe3", "space_group": "R3m", "property": "dielectric response", "method": {"name": "r²SCAN perturbation theory, at 0 K", "program": "dft", "known_error": "In our tests against measurements, in r²SCAN, electronic permittivities over 5, in transition metals' compounds, were typically 16% too high (12 crystals), and static ones under 20 in those compounds were 13% off (10, mostly measured at room temperature)."}, "notes": ["In our tests on crystals that have gaps under 1.5 eV and no Pb or Bi, the electronic permittivity was up to 40% off.", "Our six compounds of Cu had electronic permittivities 15 to 38% too high.", "The indices and the reflectance, at normal incidence, hold well below the gap and above the vibrations, and the polarisability is by Clausius and Mossotti's relation. A single permittivity is a mean over directions, and the single index and the reflectance follow from the mean electronic permittivity. The principal indices are listed lowest first, and the birefringence is their spread.", "Tensors have x along a and y in the plane of a and b, and a Born tensor is that of the atom at its site's listed position, with a row for each direction of the field.", "The listed frequencies are harmonic, at Γ and transverse, with each degenerate set given once. Stability away from Γ wasn't calculated.", "The static permittivity is for a cell that keeps its shape, so it leaves out any part from a piezoelectric strain.", "The values leave out spin–orbit coupling.", "The remaining notes are on the crystal's structure and ground state.", "r²SCAN puts Cu's and Ag's filled d levels too high, so such a compound's gap is typically 0.6 to 1.1 eV too narrow, and can close."], "caution": "Some of these results are doubtful; see the notes after them.", "structure": {"cell": {"a": 8.19, "c": 9.767}, "sites": [["Cu", "9b", 0.165, 0.835, 0], ["Nb", "3a", 0, 0, 0.1674], ["Te", "3a", 0, 0, 0.4388], ["Se", "9b", 0.1711, 0.8289, 0.7498]], "relaxed_in": "r²SCAN", "starting_structure": "a calculated one from the Open Quantum Materials Database"}, "values": {"static_permittivity": 7.74, "electronic_permittivity": 7.45, "ionic_permittivity": 0.29, "refractive_index": 2.73, "principal_refractive_indices": [2.714, 2.714, 2.763], "birefringence": 0.048, "reflectance_below_the_gap": 0.215, "electronic_polarisability_Å3_per_formula_unit": 30.8, "static_permittivity_tensor": [[7.68, 0, 0], [0, 7.68, 0], [0, 0, 7.86]], "electronic_permittivity_tensor": [[7.37, 0, 0], [0, 7.37, 0], [0, 0, 7.63]], "born_charges_e": [{"site": "Cu", "mean": 0.28, "tensor": [[0.26, 0.04, 0.06], [0.04, 0.31, -0.03], [0.08, -0.05, 0.27]]}, {"site": "Nb", "mean": 1.55, "tensor": [[1.57, 0, 0], [0, 1.57, 0], [0, 0, 1.52]]}, {"site": "Te", "mean": -0.33, "tensor": [[0.16, 0, 0], [0, 0.16, 0], [0, 0, -1.3]]}, {"site": "Se", "mean": -0.69, "tensor": [[-1.2, 0.58, -0.45], [0.58, -0.53, 0.26], [-0.47, 0.27, -0.34]]}], "infrared_active_frequencies_cm-1": [73, 126, 128, 137, 139, 154, 170, 177, 186, 222, 291, 313], "permittivity_that_each_adds": [0.01, 0.02, 0.04, 0.02, 0.0, 0.0, 0.0, 0.02, 0.01, 0.0, 0.05, 0.13], "other_optical_frequencies_cm-1": [76, 165], "highest_polar_longitudinal_frequency_cm-1": 317}, "ground_state": {"method": "r²SCAN", "program": "dft", "energy_above_hull_meV_per_atom": 0, "magnetic_order": "none"}, "notes_on_the_results": {"notes": ["The k-mesh may be coarse for the vibrations. It wasn't refined further, since a small error in their forces would change the static permittivity by under 4%.", "Of the 0.29 that the ions add to the mean permittivity, 0.13 comes from the vibration at 313 cm⁻¹ (kinetic energy 54% Nb and 41% Se), 0.05 from that at 291 cm⁻¹ (56% Nb and 29% Se) and 0.04 from that at 128 cm⁻¹ (40% Se, 29% Nb, 17% Cu and 15% Te). The polar vibrations' mean frequency, weighted by what each adds and taken over inverse squares, is 198 cm⁻¹. That leaves out those under 126 cm⁻¹, which together add only 0.01.", "The lowest optical vibration's kinetic energy is 49% Cu, 27% Te and 24% Se, and the highest one's 54% Nb and 41% Se."]}, "run_times": {"this_property": ["r²SCAN DFPT Γ-point phonons, permittivity and Born charges with their ground state (8 atoms, 108 k-points, further k-points of its own for the field's response): 40 s on 16 vCPUs (AMD EPYC)."]}}